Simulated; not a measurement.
{"formula": "Pr2MoTe4O14", "space_group": "P-1", "property": "Bader charges", "method": {"name": "r²SCAN, with Bader's analysis of the density", "program": "our DFT code", "known_error": "In our tests on ten compounds of lanthanides with 4f in the core, our DFT code's charge on the lanthanide was 0.03 to 0.08 e higher than VASP's, and no other element's differed by more."}, "notes": ["Sites are numbered by element in the order of the structure's list, and are given only where an element's atoms differ by 0.05 e or more.", "A Bader charge is not an oxidation state: in a salt it's usually smaller, and in an alloy it also counts how the atoms share the space.", "Our own script averages the atoms' charges, and gives any maximum of the density on a bond between two like atoms of a non-metal or metalloid to those atoms.", "The values leave out spin–orbit coupling.", "The remaining notes are on the crystal's structure and ground state.", "Pr is calculated as trivalent, with its 4f electrons held in the core, so their moment and levels are left out. Its PAW file is pslibrary's, regenerated with an added f projector that was set by agreement with VASP.", "Pr's filled 4f level can really lie above the anions' bands, and narrow the gap greatly.", "The gap in r²SCAN is usually too narrow, unless a real 4f level lies inside it.", "The ground state's values with spin–orbit coupling are our DFT code's without it, plus the changes that VASP finds in r²SCAN, since our DFT code can't add it with our PAW files that hold 4f electrons in the core."], "structure": {"cell": {"a": 7.02, "b": 10.038, "c": 10.219, "alpha": 89.82, "beta": 72.62, "gamma": 86.7}, "sites": [["Pr", "2i", 0.1481, 0.1941, 0.4141], ["Pr", "2i", 0.2835, 0.9613, 0.7125], ["Mo", "2i", 0.0244, 0.4641, 0.7324], ["Te", "2i", 0.1406, 0.2277, 0.04], ["Te", "2i", 0.2391, 0.8923, 0.2189], ["Te", "2i", 0.4222, 0.6673, 0.8733], ["Te", "2i", 0.4392, 0.7073, 0.4549], ["O", "2i", -0.0017, 0.9141, 0.3634], ["O", "2i", 0.0832, 0.1077, 0.1888], ["O", "2i", 0.1061, 0.3839, 0.5691], ["O", "2i", 0.1046, 0.6441, 0.1428], ["O", "2i", 0.1323, 0.3887, 0.2671], ["O", "2i", 0.1957, 0.107, 0.8977], ["O", "2i", 0.2035, 0.789, 0.5681], ["O", "2i", 0.2089, 0.7957, 0.9048], ["O", "2i", 0.2393, 0.5093, 0.7732], ["O", "2i", 0.3648, 0.7347, 0.2898], ["O", "2i", 0.3745, 0.0066, 0.2987], ["O", "2i", 0.4062, 0.1469, 0.5468], ["O", "2i", 0.4284, 0.217, 0.0442], ["O", "2i", 0.483, 0.2722, 0.3076]], "relaxed_in": "r²SCAN", "starting_structure": "a measured one from the Crystallography Open Database"}, "values": {"mean_charges_e": {"Pr": 2.34, "Mo": 2.7, "Te": 2.41, "O": -1.21}, "charges_of_unlike_sites_e": {"Te1": 2.41, "Te2": 2.44, "Te3": 2.39, "Te4": 2.38, "O1": -1.29, "O2": -1.27, "O3": -1.11, "O4": -1.02, "O5": -1.13, "O6": -1.26, "O7": -1.3, "O8": -1.23, "O9": -1.06, "O10": -1.23, "O11": -1.3, "O12": -1.28, "O13": -1.24, "O14": -1.28}, "mean_basin_volumes_Å3": {"Pr": 16.6, "Mo": 11.3, "Te": 19.8, "O": 15.7}}, "ground_state": {"method": "r²SCAN", "program": "our DFT code", "energy_above_hull_meV_per_atom": 0, "magnetic_order_without_4f_moments": "none"}, "run_times": {"this_property": ["Our DFT code, r²SCAN single point with Bader charges (42 atoms, 60 k-points): 59 s on 16 vCPUs (AMD EPYC)."]}}